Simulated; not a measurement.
{"property": "XPS core-level shifts at a defect", "host": "In₀.₅Ga₀.₅As, with In and Ga in alternate (001) planes (the real alloy is mostly random)", "formula": "InGaAs2", "space_group": "P-4m2", "defect": "Zr on a site of Ga", "symbol": "Zr_Ga(+1)", "charge": 1, "series": ["Core-level shifts of the host's atoms around a guest on a site of Ga in In₀.₅Ga₀.₅As, with In and Ga in alternate (001) planes (the real alloy is mostly random)"], "method": "Every value is calculated by DFT, and not measured, in the plane-wave PAW program VASP 6.6.1. The cell has 216 sites, on a lattice from r²SCAN in our DFT code, with one mean-value k-point, a cutoff of 410 eV, a finer grid for the density than usual and the PAW files As_GW, Ga_GW, In and Zr_sv. The Ga that gets a hole has Ga_d_GW instead, whose d shell is in the valence, both with the hole and without, but not in the relaxation or the table of atoms. The In that gets a hole has In_d instead, whose d shell is in the valence, both with the hole and without, but not in the relaxation or the table of atoms. The start is the lowest state of this charge in an earlier search of many sites, shapes and spins, in r²SCAN and HSE06. Its relaxation is in the meta-GGA r²SCAN, as a closed shell. That state's bonds, charges and core levels are used to choose at most three atoms, within 5.5 Å of the defect. On that structure, r²SCAN, the screened hybrid HSE06 and the GGA PBEsol give each one's binding energy as the difference of two total energies (ΔSCF), without and with a whole core hole. Its electron leaves the cell, the valence electrons relax, and the atoms and the other core electrons are held. The hole has no spin, and there is no spin–orbit coupling. Such an energy holds a constant of the PAW file, so only its shift is given, from a reference in the same supercell. Our own code aligns each cell with the perfect one by its far atoms' core levels, and takes out the potential of a charged defect's images, as Kumagai and Oba's point charges (Phys. Rev. B 89, 195205) in the crystal's calculated static permittivity. Bader charges are from critic2, with the smooth valence density summed in the whole density's basins, so they can differ from all-electron ones. The warm-ups start from neutral atoms' density, which in a charged cell draws a harmless warning from VASP's mixer (BRMIX).", "definitions": "A positive shift is to a higher binding energy. It's that between two peaks of one sample, with one Fermi level, in the limit of few defects. A defect that moves the Fermi level also moves all the peaks together, which isn't counted. A charged defect's own potential is counted, with no screening by free carriers or by a nearby defect of the other sign. The initial-state part is from the Kohn–Sham core level in the ground state, and the screening part is the rest, which is negative where the electrons screen the hole better than at the reference. The final state is the one that an SCF with a closed shell reached, and there are no satellites, widths or intensities. Few atoms lie beside a dilute defect, so a shift doesn't show that its peak could be seen. A small v is a vacancy.", "lab_check": "This method missed its lab check, whose mark was a mean miss of 25%. On 36 shifts of a host's atom with one or two known bonds changed, r²SCAN's mean miss was 0.63 eV, or 56% of the measured shifts' mean size (59% in HSE06 and 52% in PBEsol). Of the 34 that were measured at 0.3 eV or more, it gave 33 the right sign and 1 almost no shift, but it gave the smaller shift of Si–H in silicon the wrong sign. All are lines of O, C, Si, Ge or As, so no metal's line was checked, and none was measured at a lone defect in a bulk crystal. They are of the same bond at a surface, at an interface or in a film, where its strain, screening and charge differ. Our shift was too large in 13 of the 14 where our defect was charged (mostly O–H), and too small in 15 of the 22 where it was neutral. On 6 shifts between two forms of a guest, mostly in heavily doped or implanted samples, r²SCAN's mean miss was 2.55 eV (89%), with every sign right. Most of that miss is from two shifts in SiO₂ between forms of opposite charge, which it made about 2.5 times too large.", "known_error": "In our tests in r²SCAN, a cell about twice as large moved 35 shifts at 16 charged defects by a mean 0.02 eV (1.5% of their mean size) and at most 0.08, and 12 shifts at 6 neutral ones by a mean 0.04 eV (6%) and at most 0.15, at a deep defect in silicon. A cutoff of 600 eV with harder PAW files for the light elements moved 20 shifts by a mean 0.01 eV (0.7%). Like atoms' core levels in the perfect cells differ by up to 0.04 eV, and mostly by under 0.01, so a shift of under 0.1 eV means little. Searching 47 defects again, with three times the random moves, found a state that was over 0.1 eV lower at 5 of their 154 stable charges (3%), all in oxides.", "notes": ["Zr's own line isn't given, as this defect is the reference for Zr's other forms in this crystal.", "With one k-point, atoms that should be alike beside a deep defect in silicon can differ in their places and shifts, and the most shifted of them is the one given. This host's narrow gap probably gives it the same error.", "This PAW file for As freezes the shallow 3d shell that holds the hole, which can put its shifts off, above all beside O or F. "], "lines": [{"line": "As 3d", "atom": "As2", "which": "the As whose bonds the defect changes most, or one of several such, which is on or near a site of its own, 2.6 Å from the nearest part of the defect", "neighbours_in_r²SCAN": "1 Ga at 2.49 Å, 1 Zr at 2.60 Å and 2 In at 2.66 Å", "Bader_charge_in_r²SCAN_e": -0.94, "against": "the line of As in the perfect crystal", "shift_eV": {"r²SCAN": 0.1, "HSE06": 0.12, "PBEsol": 0.08}, "agreement_between_methods": "The three methods don't settle the sign, as at least one is within 0.1 eV of zero. They span 0.04 eV.", "parts_in_r²SCAN_eV": {"initial_state": 0.05, "screening": 0.05}, "alignment_and_images_included_in_r²SCAN_eV": 0.18, "reference_sites_in_r²SCAN": [{"neighbours": "2 Ga at 2.48 Å and 2 In at 2.63 Å", "Bader_charge_e": -0.69}]}, {"line": "In 3d", "atom": "In7", "which": "of the In at and around the defect, the one with the largest initial-state shift, which is on or near a site of its own, 4.2 Å from the nearest part of the defect", "neighbours_in_r²SCAN": "4 As at 2.62 to 2.65 Å", "Bader_charge_in_r²SCAN_e": 0.71, "against": "the line of In in the perfect crystal", "shift_eV": {"r²SCAN": 0.25, "HSE06": 0.26, "PBEsol": 0.23}, "agreement_between_methods": "The three methods agree on the sign. They span 0.03 eV, or 12% of their mean size.", "parts_in_r²SCAN_eV": {"initial_state": 0.26, "screening": -0.01}, "alignment_and_images_included_in_r²SCAN_eV": 0.17, "reference_sites_in_r²SCAN": [{"neighbours": "4 As at 2.63 Å", "Bader_charge_e": 0.71}]}, {"line": "Ga 2p", "atom": "Ga14", "which": "of the Ga at and around the defect, the one with the largest initial-state shift, which is on or near a site of its own, 4.2 Å from the nearest part of the defect", "neighbours_in_r²SCAN": "4 As at 2.45 to 2.49 Å", "Bader_charge_in_r²SCAN_e": 0.69, "against": "the line of Ga in the perfect crystal", "shift_eV": {"r²SCAN": 0.23, "HSE06": 0.24, "PBEsol": 0.21}, "agreement_between_methods": "The three methods agree on the sign. They span 0.03 eV, or 13% of their mean size.", "parts_in_r²SCAN_eV": {"initial_state": 0.24, "screening": -0.01}, "alignment_and_images_included_in_r²SCAN_eV": 0.17, "reference_sites_in_r²SCAN": [{"neighbours": "4 As at 2.48 Å", "Bader_charge_e": 0.68}]}], "structure_in_r²SCAN": {"shape": "One Zr lies on a 4-fold site of Ga, with 4 As at 2.60 to 2.61 Å.", "largest_force_eV_per_Å": 0.02, "triplet_above_the_closed_shell_at_this_structure_and_k_point_eV": 1.06, "nearest_and_most_shifted_atoms": {"columns": "atom, x, y and z (Å from the defect's middle), Bader charge (e), and initial-state shift (eV; As 3d, Ga 2p and In 3d) from its own site in the perfect crystal, or for one of the defect's own atoms from its reference. The initial-state shifts of Ga and In are rough here, with the d shell frozen, which has moved them by up to 0.6 eV, or more than their size", "rows": ["Zr1 0.000 0.000 0.000 +1.74 –", "As2 0.003 2.197 1.396 -0.94 +0.05", "As3 -2.201 0.021 -1.393 -0.94 +0.06", "As4 0.001 -2.189 1.412 -0.94 +0.06", "As5 2.203 0.020 -1.391 -0.94 +0.06", "In6 -2.090 -2.098 -2.985 +0.71 +0.29", "In7 2.093 -2.098 -2.986 +0.71 +0.29", "In8 -2.115 -2.072 3.004 +0.71 +0.28", "In9 2.119 -2.073 3.003 +0.71 +0.28", "In10 -2.087 2.136 -2.987 +0.71 +0.28", "In11 2.093 2.135 -2.985 +0.71 +0.28", "In12 -2.111 2.107 3.000 +0.71 +0.28", "In13 2.117 2.107 3.001 +0.71 +0.28", "Ga14 0.002 -4.235 -0.010 +0.69 +0.23", "Ga15 -4.245 0.013 0.029 +0.68 +0.23", "Ga16 4.249 0.014 0.029 +0.68 +0.23"]}, "primitive_cell_Å": ["4.1530 0.0000 0.0000", "0.0000 4.1530 0.0000", "0.0000 0.0000 5.9224"], "supercell_matrix": [[3, -3, 0], [3, 3, 0], [0, 0, 3]], "nearest_image_Å": 17.6}, "run_times": ["r²SCAN relaxation in VASP, with core levels and a triplet's single point (216 atoms): 1,239 s on 16 vCPUs (AMD EPYC).", "r²SCAN relaxation of the perfect cell in VASP, with core levels (216 atoms): 1,506 s on 16 vCPUs (AMD EPYC).", "r²SCAN single point in VASP, and its Bader charges in critic2, 2 runs (216 atoms): 931 to 1,205 s each on 16 vCPUs (AMD EPYC, Intel Xeon).", "r²SCAN single points without a core hole and with each, in VASP, from a semilocal warm-up, 6 runs (216 atoms): 770 to 2,804 s each on 16 vCPUs (AMD EPYC, Intel Xeon).", "HSE06 single point without a core hole, in VASP, from a semilocal warm-up, 6 runs (216 atoms): 2,165 to 3,449 s each on 16 vCPUs (AMD EPYC).", "HSE06 single point with a core hole, in VASP, from a semilocal warm-up, 6 runs (216 atoms): 2,261 to 3,781 s each on 16 vCPUs (AMD EPYC, Intel Xeon).", "PBEsol single points without a core hole and with each, in VASP, from a semilocal warm-up, 6 runs (216 atoms): 583 to 1,661 s each on 16 vCPUs (AMD EPYC).", "PBEsol single point without a core hole, in VASP, from a semilocal warm-up (216 atoms): 262 s on 16 vCPUs (AMD EPYC)."]}